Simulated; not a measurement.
{"formula": "PdF4", "space_group": "Fdd2", "property": "electronic permittivity and Born charges", "method": {"name": "HSE06 perturbation theory, with the ions held, on the structure from r²SCAN", "program": "dft", "known_error": "In our tests of HSE06 on 19 crystals without moments, the electronic permittivity was typically 2% from the measured one, and at worst 35% too low."}, "notes": ["The indices and the reflectance, at normal incidence, hold well below the gap and above the vibrations, and the polarisability is by Clausius and Mossotti's relation. A single permittivity is a mean over directions, and the single index and the reflectance follow from the mean electronic permittivity. The principal indices are listed lowest first, and the birefringence is their spread.", "Tensors have x along a and y in the plane of a and b, and a Born tensor is that of the atom at its site's listed position, with a row for each direction of the field. An element's sites are numbered in the structure's order.", "The structure's stability wasn't tested in HSE06.", "The remaining notes are on the crystal's structure and ground state.", "In our tests on compounds of Rh, Ir, Pd, Pt or Au with oxygen or a halogen, the gap in r²SCAN was typically 30 to 50% narrower than HSE06's, which may itself be too wide."], "caution": "Some of these results are doubtful; see the notes after them.", "values": {"electronic_permittivity": 3.28, "refractive_index": 1.81, "principal_refractive_indices": [1.679, 1.871, 1.873], "birefringence": 0.195, "reflectance_below_the_gap": 0.083, "electronic_polarisability_Å3_per_formula_unit": 6.44, "electronic_permittivity_tensor": [[3.51, 0, 0], [0, 3.5, 0], [0, 0, 2.82]], "born_charges_e": [{"site": "Pd", "mean": 3.2, "tensor": [[3.6, -0.42, 0], [-0.1, 3.62, 0], [0, 0, 2.39]]}, {"site": "F1", "mean": -0.54, "tensor": [[-0.55, -0.18, 0.35], [-0.22, -0.49, 0.32], [0.23, 0.16, -0.58]]}, {"site": "F2", "mean": -1.06, "tensor": [[-1.25, -1.03, -0.58], [-1.02, -1.32, -0.58], [-0.39, -0.36, -0.62]]}]}, "structure": {"cell": {"a": 9.159, "b": 9.426, "c": 5.793}, "sites": [["Pd", "8a", 0, 0, 0], ["F", "16b", 0.1132, 0.0894, 0.7807], ["F", "16b", 0.1144, 0.0915, 0.2589]], "relaxed_in": "r²SCAN", "starting_structure": "a calculated one from the Materials Project"}, "ground_state": {"method": "r²SCAN", "program": "dft", "energy_above_hull_meV_per_atom": 0, "magnetic_order": "none"}, "notes_on_the_results": {"notes": ["Where the gap without exact exchange is narrow or closed, as it is here, HSE06's electronic permittivity can be far off.", "The remaining notes are on the crystal's structure and ground state.", "The crystal's relaxation began in space group Cc with 10 atoms in the primitive cell, and ended within 0.03 Å of the higher symmetry of space group Fdd2."]}, "run_times": {"this_property": ["HSE06 single point (10 atoms, 4×4×4 k-mesh): 20 s on 16 vCPUs (Intel Xeon).", "HSE06 DFPT permittivity and Born charges with their ground state (10 atoms, 4×4×4 k-mesh, further k-points of its own for the field's response): 88 s on 16 vCPUs (Intel Xeon).", "Together these used 29 vCPU-minutes."]}}